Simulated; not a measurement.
{"formula": "PbTe", "space_group": "Fm-3m", "property": "relaxed structure and ground state", "method": {"name": "PBE", "program": "VASP 6.6.1", "in_general": "The crystal is relaxed with density functional theory in VASP, a plane-wave PAW code, using PBE, a GGA functional, with spin. DFT starts from a learned potential's guess (PET-MAD or PET-OMat) where that lies near the starting structure, and from the starting structure too where the guess goes far. A few collinear magnetic orders are tried wherever a moment survives, and the relaxation keeps the starting symmetry unless such an order lowers it. All this is at 0 K, for perfectly ordered crystals, without zero-point energy, spin–orbit coupling, a Hubbard U or long-range dispersion forces. VASP gives the energies, forces and stresses, and our own optimiser moves the atoms and the cell, with the stress corrected for the finite cutoff.", "caveats": ["Spin–orbit coupling, which is left out, may narrow or close this gap. In our tests on 186 insulators with lead, pooled over methods from PBE and r²SCAN to hybrids and G₀W₀, it took 0.3 eV off the gap in the median, and up to 1.4."]}, "structure": {"cell": {"a": 6.569}, "sites": [["Pb", "4a", 0, 0, 0], ["Te", "4b", 0.5, 0.5, 0.5]], "relaxed_in": "PBE", "starting_structure": "a measured one from the Crystallography Open Database", "before_relaxation": {"space_group": "Fm-3m", "cell": {"a": 6.454}, "sites": [["Pb", "4a", 0, 0, 0], ["Te", "4b", 0.5, 0.5, 0.5]]}}, "values": {"volume_Å3_per_atom": 35.43, "density_g_per_cm3": 7.85, "formation_energy_eV_per_atom": -0.406, "band_gap_eV": 0.83, "least_direct_gap_eV": 0.83, "magnetic_order": "none"}, "measured": ["Measured at 298 K: a = 6.454 Å (Noda et al., Acta Crystallographica C, 1987; COD 9011358). The relaxed volume is 5.4% larger."], "notes_on_the_results": {"notes": ["Relaxed PbTe: space group Fm-3m, 2 atoms in the primitive cell, 35.43 Å³ per atom, 7.85 g/cm³", "Neighbours: Pb has 6 Te at 3.28 Å [PbTe₆ octahedron]. Te has 6 Pb at 3.28 Å.", "Formation energy: −0.406 eV per atom, from fcc Pb (space group Fm-3m) and trigonal Te (space group P3_121).", "Magnetism: no moments survive from a start with parallel spins.", "Band gap (PBE): 0.83 eV, direct, at L. Spin–orbit coupling, which is left out, may narrow or close this gap. In our tests on 186 insulators with lead, pooled over methods from PBE and r²SCAN to hybrids and G₀W₀, it took 0.3 eV off the gap in the median, and up to 1.4."]}, "run_times": {"this_calculation": ["VASP, PBE single point (2 atoms, 4×4×4 k-mesh, spin-polarised, light settings): 8 s on 16 vCPUs (AMD EPYC).", "The learned potential PET-OMat, finite-difference Hessian to precondition DFT's relaxation, 2 runs (2 atoms): 8 to 13 s each on 4 vCPUs (AMD EPYC).", "VASP, PBE relaxation, 2 runs (2 atoms, 3 steps): 14 s (5×5×5 k-mesh) and 25 s (7×7×7 k-mesh) on 16 vCPUs.", "VASP, PBE single point with band energies (2 atoms, 5×5×5 k-mesh, bands at 61 k-points): 14 s on 16 vCPUs (AMD EPYC).", "Together these used 18 vCPU-minutes."]}}